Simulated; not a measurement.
{"formula": "BaAu2Zn3", "space_group": "P6/mmm", "property": "Bader charges", "method": {"name": "r²SCAN, with Bader's analysis of the density", "program": "our DFT code", "known_error": "In our tests on over 100 crystals, our DFT code's and VASP's mean charges of an element differed by 0.01 e in the median, and by about 0.3 e at most, in perchlorates, where our DFT code's match a calculation with all the electrons."}, "notes": ["A Bader charge is not an oxidation state: in a salt it's usually smaller, and in an alloy it also counts how the atoms share the space.", "Our own script averages the atoms' charges, and gives any maximum of the density on a bond between two like atoms of a non-metal or metalloid to those atoms.", "Electrons between the atoms, as in an electride, count as an atom's unless the density has a maximum there.", "The values leave out spin–orbit coupling."], "values": {"mean_charges_e": {"Ba": 1.22, "Au": -0.86, "Zn": 0.17}, "mean_basin_volumes_Å3": {"Ba": 26.1, "Au": 24.0, "Zn": 17.0}}, "structure": {"cell": {"a": 5.832, "c": 4.251}, "sites": [["Ba", "1a", 0, 0, 0], ["Au", "2c", "1/3", "2/3", 0], ["Zn", "3g", 0.5, 0, 0.5]], "relaxed_in": "r²SCAN", "starting_structure": "a calculated one from the Alexandria database"}, "ground_state": {"method": "r²SCAN", "program": "our DFT code", "energy_above_hull_meV_per_atom": 86, "magnetic_order": "none"}, "notes_on_the_results": {"notes": ["The remaining notes are on the crystal's structure and ground state.", "The crystal lies 86 meV per atom above another structure of this formula, one from our own calculations in space group Cmcm."]}, "run_times": {"this_property": ["Our DFT code, r²SCAN single point with Bader charges (6 atoms, 972 k-points): 23 s on 4 vCPUs (Intel Xeon)."]}}